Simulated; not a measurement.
{"formula": "Mo2RuB2", "space_group": "Pnnm", "property": "surface energy and work function", "of": {"face": "(1 0 0)", "termination": "Mo, with RuB2 at 0.30 Å beneath it as cut"}, "method": {"name": "r²SCAN on a slab", "program": "dft", "known_error": "In our r²SCAN tests, work functions were 0.2 eV too low on average and up to 0.7 (37 faces of 16 crystals), and five elements' mean surface energies within 21% of measurement; compounds' are untested."}, "notes": ["The surface stress is rough: in our test on one face of a metal, it went from 0.8 to 1.9 N/m with the mesh and the thickness.", "The cut breaks 33.9 Mo–B (2.31 to 2.68 Å), 20.4 Mo–Ru (2.80 to 2.84 Å), 10.2 Mo–Mo (2.88 to 2.90 Å), 3.4 B–B (1.87 Å) and 3.4 Ru–Ru (2.71 Å) bonds per nm², for the two new faces together.", "The slab is bare and stoichiometric. A learned potential (PET-OMat) chose its cut and starting positions, from which r²SCAN relaxed it. A reconstruction may have been missed, and no other thickness was tried."], "structure": {"cell": {"a": 7.473, "b": 9.578, "c": 3.077}, "sites": [["Mo", "4g", 0.0775, 0.1389, 0], ["Mo", "4g", 0.3075, 0.8693, 0], ["Ru", "4g", 0.1187, 0.6069, 0], ["B", "4g", 0.3788, 0.2662, 0], ["B", "4g", 0.3857, 0.46, 0]], "relaxed_in": "r²SCAN", "starting_structure": "a calculated one from the Materials Project", "slab": {"atoms": 40, "thickness_A": 14.9, "surface_cell": {"a": 3.08, "b": 9.58, "gamma": 90.0}}}, "values": {"surface_energy_J_per_m2": 3.24, "work_function_eV": 4.47, "tensile_surface_stress_averaged_over_directions_N_per_m": 2.9, "outer_atoms_move_out_from_slab_middle_A": {"Mo": -0.14}}, "ground_state": {"method": "r²SCAN", "program": "dft", "energy_above_hull_meV_per_atom": 15, "magnetic_order": "none"}, "run_times": {"this_property": ["The learned potential PET-OMat, first guess at the structure, which DFT may not use (20 atoms): 13 s on 4 vCPUs (AMD EPYC).", "The learned potential PET-OMat, screening and relaxations of candidate slabs, 4 runs (at most 112 atoms): from 80 s (1 face) to 4.3 min (14 faces) on 16 vCPUs (AMD EPYC), summing to 9.2 min.", "r²SCAN relaxation in a fixed cell, 3 runs (40 atoms, cell with vacuum): from 28 s (60 k-points, 5 steps) to 48 s (48 k-points, 6 steps) on 16 vCPUs, summing to 2.0 min.", "r²SCAN single point, 3 runs: from 22 s (20 atoms, 1,008 k-points) to 54 s (40 atoms, 108 k-points, cell with vacuum) on 16 vCPUs (AMD EPYC), summing to 1.9 min.", "r²SCAN single point, 3 runs: from 84 s (20 atoms, 990 k-points) to 3.3 min (40 atoms, 90 k-points, cell with vacuum) on 4 vCPUs, summing to 6.8 min.", "Together these used 4.0 vCPU-hours.", "These runs were for 3 cuts of its faces together."]}}